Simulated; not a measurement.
{"formula": "BiPS4", "space_group": "Ibca", "property": "point defect", "of": {"defect": "interstitial Bi"}, "method": {"name": "r²SCAN+rVV10 supercell at one k-point, searched from several starting structures in PBEsol, corrected for its size, and set against HSE06's band edges", "program": "VASP 6.6.1, with our DFT code for the band edges and the permittivity, and pydefect 0.10.1 for the correction", "known_error": "This sort of defect wasn't checked systematically, but donors' levels deeper than 0.1 eV were 0.4 eV from measured ones on average, and anion vacancies' 0.6 eV; formation energies were 0.5 eV off for Schottky and Frenkel pairs, nearly all in halides, and a like calculation of neutral oxygen vacancies was 0.8 eV off."}, "notes": ["Charges from +3 to +1 were calculated, in a supercell of 48 atoms whose images lie 10.6 Å apart. There, at one mean-value k-point, away from Γ, VASP relaxed twelve defect structures with PBEsol, and then, with r²SCAN+rVV10, the best at each charge that the defect held. A relaxation stops, often at its first step in the second functional, once it is predicted to gain under 4 meV more in the first or 8 meV in the second, and that gain is counted. One that runs out of steps may have up to 50 meV left. The size correction (after Kumagai and Oba) uses a static permittivity taken as 25 to 96 by axis. In our DFT code's perturbation theory with r²SCAN a polar vibration is too near zero in frequency to fix the permittivity, and that vibration is taken as real and very soft.", "Only its likeliest places were calculated, so a lower one may have been missed. Only the nearest neighbours are listed, so longer bonds may be left out.", "The remaining notes are on the crystal's structure and ground state.", "Without spin–orbit coupling, the gap in r²SCAN+rVV10 of a compound of Pb, Bi or Po can be far wider than the real one, as it is in PbTe and Bi₂Te₃.", "With spin–orbit coupling a gap in r²SCAN+rVV10 is usually too narrow, so it needn't be nearer the real one than the gap without."], "caution": "Some of these results are doubtful; see the notes after them.", "structure": {"cell": {"a": 11.058, "b": 10.6, "c": 19.535}, "sites": [["Bi", "8e", 0, 0.25, 0.1059], ["Bi", "8e", 0, 0.25, 0.3624], ["P", "8c", 0.0366, 0, 0.25], ["P", "8d", 0.25, 0.2814, 0], ["S", "16f", 0.0707, 0.0046, 0.6646], ["S", "16f", 0.0958, 0.1108, 0.4964], ["S", "16f", 0.1409, 0.1584, 0.2578], ["S", "16f", 0.2404, 0.1738, 0.0864]], "relaxed_in": "r²SCAN+rVV10", "starting_structure": "a measured one from the Crystallography Open Database"}, "values": {"host_band_gap_eV": 2.29, "stable_charges": [3, 1], "further_charges_may_be_stable": true, "transition_levels": [{"charges": "+3/+1", "above_valence_band_eV": 1.66, "below_conduction_band_eV": 0.63}], "formation_energy_with_fermi_level_at_valence_band_top_eV": {"+3": -3.38, "+1": -0.06}, "formation_energy_with_fermi_level_in_mid_gap_eV": 0.05, "growth_for_these_energies": {"favours_the_defect": "most", "chemical_potentials_from_elements_at_0_K_eV": {"Bi": -0.61}, "in_equilibrium_with": ["solid Bi₂S₃ from the Materials Project", "solid Bi₄(P₂S₆)₃ (structure by analogy)"]}, "opposite_growth": {"chemical_potentials_from_elements_at_0_K_eV": {"Bi": -1.53}, "in_equilibrium_with": ["elemental S", "solid P₂S₇ from the Materials Project"], "adds_to_formation_energy_eV": 0.92}}, "ground_state": {"method": "r²SCAN+rVV10", "program": "our DFT code", "energy_above_hull_meV_per_atom": 0, "magnetic_order": "none"}, "notes_on_the_results": {"notes": ["From another starting structure this defect rearranged the whole cell, so a lower form exists, its energies are upper limits, and its levels may be wrong.", "Aligned by the mean electrostatic potential, HSE06's valence-band top lies 0.38 eV below r²SCAN+rVV10's, and its conduction-band bottom 0.13 eV above r²SCAN+rVV10's, whose gap is 1.78 eV with the supercell's settings. These values leave out spin–orbit coupling, which narrows the ground state's gap by 0.38 eV. Unless it is said below, a deep level stays put while those edges move, so its depth changes by that edge's shift.", "The level (+3/+1) takes more than one electron at once (negative U), and there the charge +2 lies 0.31 eV higher with its electron self-trapped (and its self-interaction taken out). It isn't known whether the defect can turn negative.", "At a charge of +3, it has 7 S at 2.76 to 3.25 Å and 2 P at 3.14 to 3.19 Å. At a charge of +1, it has 4 S at 2.70 to 2.79 Å, 1 Bi at 3.10 Å and 2 P at 3.15 to 3.18 Å, and one Bi atom has moved 1.6 Å away from it.", "From its element at 0 K, whatever else that would form, it costs 0.61 eV less.", "The following capture's numbers are only for information, and aren't settled, since one of its two states is never stable. At a charge of +2 the defect can capture a hole from the valence-band top, which frees 1.96 eV. The atoms then move, by 9.5 amu^½ Å in mass-weighted distance, and give 0.82 eV to phonons, so the emission peaks at 1.15 eV. Of that relaxation, 0.20 eV is the correction for the cell's size, mostly for the ions' polarisation beyond it. The motion and its forces are only those within the cell. By the forces that set off that motion, the phonons' mean energy is 18 meV, and so the Huang–Rhys factor is 45. That makes the band 0.29 eV wide at half its height in the cold, and 0.49 eV at 300 K. The two states' parabolas cross 0.40 eV up, which is the classical barrier to capture without light. Any error in HSE06's gap passes into these energies. This capture is at the level (+3/+2), 1.96 eV above the valence-band top and 0.32 eV below the conduction-band bottom. That isn't among the levels above, since the state at a charge of +2 misses being stable by 0.31 eV where it comes nearest. In that state the electron traps itself. It is shared by two Bi, which close from 3.75 to 3.32 Å and hold 32% and 18% of its orbital.", "At a charge of +3 and +1 at least one starting structure didn't settle, or rearranged the whole cell, and is left out. The search stops at a charge of +3, though the defect has more electrons to lose. So a level may be missing, and the formation energy too high where the Fermi level is low.", "These further numbers aren't settled. With a calculated band mass of 0.46 free-electron masses, a hydrogen-like model would bind the electron at a charge of 0 by under 0.01 eV.", "No charge more negative than +1 was calculated. The defect may rearrange again to take more carriers, so which of those are stable isn't known.", "These numbers aren't settled, and are only for information. With the Fermi level at the valence-band top, the formation energy came out at 2.22 eV or less at a charge of 0. A bound isn't a run's energy, but that of the next charge with a weakly bound carrier added.", "With the Fermi level at the valence-band top, the formation energy is −1.41 eV at a charge of +2. By these runs that charge is never stable.", "With the Fermi level less than 1.13 eV above the valence-band top its energy is below zero, so it would form until it had pushed the Fermi level back.", "The remark that a lower form exists rests on runs at a charge of +6, +5 and +4, beyond the charges that were calculated here. So a further charge may be stable, but that doesn't show a lower form at any of these.", "The remaining notes are on the crystal's structure and ground state.", "An estimate puts this formula's other structure higher. It rests on a stored DFT result in our DFT code's r²SCAN+D4, shifted by a fit to the scale of our DFT code's r²SCAN+rVV10. Only the shift depends on a structure that a learned potential relaxed.", "The ground state's band edges weren't searched for again with spin–orbit coupling, so its gap with that may be too wide."]}, "run_times": {"this_property": ["Our DFT code, r²SCAN single point (48 atoms, 12 k-points): 49 s on 4 vCPUs (AMD EPYC).", "Our DFT code, r²SCAN single point (48 atoms, 32 k-points): 18 s on 16 vCPUs (AMD EPYC).", "Our DFT code, r²SCAN single point with band energies, 4 runs (48 atoms): from 14 s (12 k-points, bands at 4 k-points) to 41 s (12 k-points, bands at 37 k-points) on 16 vCPUs (AMD EPYC), summing to 89 s.", "Our DFT code, HSE06 single point with band energies (48 atoms, 9 k-points, bands at 2 k-points): 4.8 min on 32 vCPUs (AMD EPYC).", "Our DFT code, r²SCAN DFPT Γ-point phonons, permittivity and Born charges with their ground state (48 atoms, 16 k-points, further k-points of its own for the field's response): 6.0 min on 16 vCPUs (AMD EPYC).", "Our DFT code, r²SCAN DFPT Γ-point phonons with their ground state (48 atoms, 72 k-points): 21 min on 16 vCPUs (AMD EPYC).", "pydefect, finite-size charge corrections, 22 runs: 2 to 5 s each on 4 vCPUs (AMD EPYC), summing to 51 s.", "Its runs, timed or not, include those on the perfect crystal, and any on an element, but not those behind its hull of competing phases."]}}